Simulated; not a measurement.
{"formula": "Cs2Cu3TiF12", "space_group": "P2_1/c", "property": "band gap", "method": {"name": "HSE06, without phonons or spin–orbit coupling", "program": "dft", "known_error": "In our tests on 44 magnetic insulators of 3d metals, HSE06 missed the measured gap, mostly an edge of absorption, by 0.7 eV on average, and was usually too wide."}, "notes": ["Excitations within a partly filled d shell can absorb light far below this gap.", "Coordinates of k are in the reciprocal axes of the conventional cell.", "The remaining notes are on the crystal's structure and ground state.", "r²SCAN can choose the wrong magnetic order, or give one to a crystal that really has none."], "values": {"band_gap_eV": 4.92, "gap_type": "indirect, but nearly direct", "valence_top_at": "zone-boundary point k = (0.5, 0.5, −0.5)", "conduction_bottom_at": "zone-boundary point k = (0.5, 0, −0.5)", "least_direct_gap_eV": 4.95, "least_direct_gap_at": "zone-boundary point k = (0.5, 0, −0.5)", "sizes_of_the_largest_moments_within_atomic_spheres_μB": {"Cu": 0.82}}, "structure": {"cell": {"a": 7.812, "b": 7.022, "c": 12.178, "beta": 121.83}, "sites": [["Cs", "4e", 0.3418, 0.0033, 0.6154], ["Cu", "2a", 0, 0, 0], ["Cu", "4e", 0.0116, 0.2257, 0.2576], ["Ti", "2b", 0.5, 0, 0], ["F", "4e", 0.0316, 0.7133, 0.6062], ["F", "4e", 0.0615, 0.529, 0.8186], ["F", "4e", 0.0974, 0.1718, 0.141], ["F", "4e", 0.3346, 0.5452, 0.5661], ["F", "4e", 0.3341, 0.6523, 0.3558], ["F", "4e", 0.3525, 0.218, 0.9122]], "relaxed_in": "r²SCAN", "starting_structure": "a calculated one from the Materials Project"}, "ground_state": {"method": "r²SCAN", "program": "dft", "energy_above_hull_meV_per_atom": 0, "band_gap_eV": 1.47, "magnetic_order": "antiferromagnetic"}, "run_times": {"this_property": ["HSE06 single point with band energies (36 atoms, 18 k-points, bands at 8 k-points, spin-polarised): 91 s on 32 vCPUs (AMD EPYC)."]}}